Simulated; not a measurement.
{"formula": "Cu2CdSnSe4", "space_group": "I-42m", "property": "relaxed structure and ground state", "method": {"name": "B3LYP", "program": "dft", "in_general": "The crystal is relaxed with density functional theory in a plane-wave PAW code, using B3LYP, a hybrid functional that was fitted to molecules, with a fifth of exact exchange, with spin. DFT starts from a learned potential's guess (PET-MAD or PET-OMat) where that lies near the starting structure, and from the starting structure too where the guess goes far. A few collinear magnetic orders are tried wherever a moment survives, and the relaxation keeps the starting symmetry unless such an order lowers it. All this is at 0 K, for perfectly ordered crystals, without zero-point energy, spin–orbit coupling, a Hubbard U or long-range dispersion forces. Here r²SCAN relaxes each crystal first and searches its magnetic orders. B3LYP then relaxes it again on a coarser k-mesh, and its energy is corrected to the usual mesh by the change that r²SCAN shows between the two. In HSE06, where we tested it, that leaves an error of about 2 meV per atom in an insulator, and up to 20 in a metal. Where both functionals give a crystal no moments and a gap of over 0.15 eV, and r²SCAN shows that the coarser mesh displaces its structure, that is corrected in the same way."}, "structure": {"cell": {"a": 5.979, "c": 11.728}, "sites": [["Cu", "4d", 0, 0.5, 0.25], ["Cd", "2a", 0, 0, 0], ["Sn", "2b", 0, 0, 0.5], ["Se", "8i", 0.2422, 0.2422, 0.3635]], "relaxed_in": "B3LYP", "starting_structure": "a measured one from the Crystallography Open Database", "before_relaxation": {"space_group": "I-42m", "cell": {"a": 5.834, "c": 11.404}, "sites": [["Cu", "4d", 0, 0.5, 0.25], ["Cd", "2a", 0, 0, 0], ["Sn", "2b", 0, 0, 0.5], ["Se", "8i", 0.2379, 0.2379, 0.3624]]}}, "values": {"volume_Å3_per_atom": 26.2, "density_g_per_cm3": 5.34, "formation_energy_eV_per_atom": -0.514, "band_gap_eV": 0.79, "least_direct_gap_eV": 0.79, "magnetic_order": "none"}, "measured": ["Measured at an unlisted temperature: a = 5.834 Å and c = 11.404 Å (Olekseyuk et al., Journal of Alloys and Compounds 340, 141, 2002; COD 1531985). The relaxed volume is 8.0% larger. In the measured cell, the relaxed fractional coordinates put every atom within 0.04 Å of its measured place."], "notes_on_the_results": {"notes": ["Relaxed Cu₂CdSnSe₄: space group I-42m, 8 atoms in the primitive cell, 26.20 Å³ per atom, 5.34 g/cm³", "Neighbours: Cu has 4 Se at 2.50 Å [CuSe₄ tetrahedron, angles 106 to 116°]. Cd has 4 Se at 2.70 Å [CdSe₄ tetrahedron]. Sn has 4 Se at 2.60 Å [SnSe₄ tetrahedron, angles 104 to 112°]. Se has 2 Cu at 2.50 Å, 1 Sn at 2.60 Å and 1 Cd at 2.70 Å.", "Formation energy: −0.514 eV per atom, from fcc Cu (space group Fm-3m), hcp Cd (space group P6_3/mmc), grey Sn (space group Fd-3m) and trigonal Se (space group P3_121).", "Magnetism: no moments. No lower state with moments came from a search in r²SCAN, or from a start with high spins in B3LYP.", "B3LYP began from r²SCAN's result, and ran on a coarser k-mesh. r²SCAN makes this crystal a metal, unlike B3LYP, so it can't correct the energy for that mesh, which may leave it off by up to about 20 meV per atom.", "r²SCAN had relaxed the crystal to 24.55 Å³ per atom.", "Band gap (B3LYP): 0.79 eV, direct, at Γ. On this structure r²SCAN has no gap."]}, "run_times": {"this_calculation": ["r²SCAN single point, 7 runs (8 atoms): from 11 s (200 k-points, light settings) to 39 s (432 k-points) on 4 vCPUs (Intel Xeon), summing to 2.4 min.", "r²SCAN relaxation (8 atoms, 200 k-points, 4 steps): 31 s on 4 vCPUs (Intel Xeon).", "B3LYP single point, 3 runs (8 atoms, 75 k-points): from 17 s to 54 s (spin-polarised) on 16 vCPUs, summing to 1.7 min.", "B3LYP single point, 3 runs (8 atoms, 75 k-points): from 2.1 min to 2.4 min on 16 vCPUs, summing to 6.8 min.", "PBEsol+U single point (8 atoms, 16 k-points, spin-polarised): 6 s on 4 vCPUs (Intel Xeon).", "B3LYP relaxation (8 atoms, 75 k-points, 5 steps): 59 s on 16 vCPUs (AMD EPYC).", "r²SCAN single point with band energies, 2 runs (8 atoms, 245 k-points): 11 s (bands at 112 k-points) and 18 s (bands at 301 k-points) on 16 vCPUs (AMD EPYC).", "r²SCAN single point with band energies (8 atoms, 245 k-points, bands at 3 k-points): 11 s on 4 vCPUs (AMD EPYC).", "B3LYP single point with band energies, 2 runs (8 atoms, 75 k-points): 34 s (bands at 1 k-point) and 1.9 min (bands at 3 k-points) on 16 vCPUs.", "Together these used 3.5 vCPU-hours."]}}